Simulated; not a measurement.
{"series": "Impurities in place of O at interface 2, in a stack of orthorhombic Hf₀.₅Zr₀.₅O₂ between TiN(111) electrodes with 5.6 more O per nm², by the element", "what_changes": "the element", "about": "These values are gathered from the members' own records, and the series may have further members that aren't given here. A pair of members is compared in the methods that have both. The methods disagree on it if two put it in opposite orders, each by more than any stated margin, and it's otherwise too close to tell if one is within that margin. Signs are counted likewise. A percentage is null where the mean size is within the margin. Agreement between methods doesn't show that they're right.", "quantities": [{"quantity": "the formation energy at the electrode's Fermi level, with atoms from their elements, in eV", "methods_and_checks": ["Plane-wave PAW DFT, with waves that fade out about a cutoff of 510 eV and end at 561, a shifted 2×2×1 k-mesh and 0.2 eV of Gaussian smearing, extrapolated to none. The meta-GGA r²SCAN relaxed all the atoms, and so did the screened hybrid HSE06 for a defect that was put over 3.5 Å into the oxide. The other values, with the meta-GGA LAK's and the GGA PBEsol's, are single points on r²SCAN's structures. Each functional's last run had a search for lower electronic states, and a free spin unless a note says otherwise. A hybrid gives the oxide the widest gap of these, and is the least suited to the metal. Against 10 measured barriers for electrons, in stacks with stoichiometric interfaces, HSE06 was 1.34 eV off on average (42% of their size), mostly too low. That failed our check, as it did no better between like cases than predicting no change. Against 8 measured barriers for electrons, in stacks with oxidised interfaces, HSE06 was 0.80 eV off on average (25% of their size), mostly too low. That failed our check, as it did no better between like cases than predicting no change. A defect's shift of the barrier had the measured sign in 9 of 9 cases in HSE06, as a median over sites, though 7 of those medians were under 0.1 eV. No formation energy or size of a shift was checked. The cell is neutral, so any charge on the defect comes from the electrodes, whose Fermi level sets it. Every value is for this cell's 6.3 × 10¹³ defects per cm², with no correction to a lone defect. Inside the oxide that density favours smaller charges, lowers a positive defect's levels and raises a negative one's. No value has vibrations or temperature. The oxide's first layer at interface 1 is polarised the other way, which makes a head-to-head wall about 5 Å in, with an extra O atom. The Zr atoms at the head-to-head wall can trap electrons, which then count in the charge state of a defect beside them. The site lies 1.3 Å from the electrode's outer plane at interface 2, where O351 had three Ti and one Zr."], "members": [{"member": "C", "note": "In LAK, r²SCAN and PBEsol the oxide's inner atoms hold a little charge at the Fermi level, in the tails of the electrode's states or in states of their own. The clean oxide has filled states of its own in its gap, 1.1 eV under the Fermi level in r²SCAN. With a free spin HSE06 makes a false magnet of this electrode (0.19 μB on its average atom), so its values here have no spin.", "HSE06": 4.08, "LAK": 4.39, "r²SCAN": 4.37, "PBEsol": 4.44}, {"member": "Cl", "note": "In LAK, r²SCAN and PBEsol the oxide's inner atoms hold a little charge at the Fermi level, in the tails of the electrode's states or in states of their own. The clean oxide has filled states of its own in its gap, 1.1 eV under the Fermi level in r²SCAN. With a free spin HSE06 makes a false magnet of this electrode (0.19 μB on its average atom), so its values here have no spin.", "HSE06": 4.1, "LAK": 4.68, "r²SCAN": 4.28, "PBEsol": 3.8}, {"member": "F", "note": "In LAK, r²SCAN and PBEsol the oxide's inner atoms hold a little charge at the Fermi level, in the tails of the electrode's states or in states of their own. The clean oxide has filled states of its own in its gap, 1.1 eV under the Fermi level in r²SCAN. With a free spin HSE06 makes a false magnet of this electrode (0.19 μB on its average atom), so its values here have no spin.", "HSE06": 0.89, "LAK": 0.99, "r²SCAN": 0.98, "PBEsol": 0.96}, {"member": "H", "note": "The barrier's shift is this form's, and not the defect's in general. In r²SCAN another form is as low, within 0.01 eV, and at this cell's density shifts it by +0.08 eV instead of −0.03. In LAK, r²SCAN and PBEsol the oxide's inner atoms hold a little charge at the Fermi level, in the tails of the electrode's states or in states of their own. The clean oxide has filled states of its own in its gap, 1.1 eV under the Fermi level in r²SCAN. With a free spin HSE06 makes a false magnet of this electrode (0.19 μB on its average atom), so its values here have no spin.", "HSE06": 5.04, "LAK": 5.29, "r²SCAN": 5.24, "PBEsol": 4.78}, {"member": "N", "note": "In LAK, r²SCAN and PBEsol the oxide's inner atoms hold a little charge at the Fermi level, in the tails of the electrode's states or in states of their own. The clean oxide has filled states of its own in its gap, 1.1 eV under the Fermi level in r²SCAN. With a free spin HSE06 makes a false magnet of this electrode (0.19 μB on its average atom), so its values here have no spin.", "HSE06": 2.17, "LAK": 2.27, "r²SCAN": 2.24, "PBEsol": 2.21}], "agreement": {"margin": 0.05, "all methods": {"on_each_member's_sign": {"agree": 5, "disagree": 0}, "on_each_pair's_order": {"agree": 9, "disagree": 1}}, "LAK against HSE06": {"on_each_member's_sign": {"agree": 5, "disagree": 0}, "on_each_pair's_order": {"agree": 9, "disagree": 0, "too_close_to_tell": 1}, "mean_difference": 0.268, "mean_absolute_difference_as_percent_of_the_mean_size": 8.2, "mean_absolute_difference_in_changes_between_members_as_percent_of_their_mean_size": 11.4}, "r²SCAN against HSE06": {"on_each_member's_sign": {"agree": 5, "disagree": 0}, "on_each_pair's_order": {"agree": 9, "disagree": 0, "too_close_to_tell": 1}, "mean_difference": 0.166, "mean_absolute_difference_as_percent_of_the_mean_size": 5.1, "mean_absolute_difference_in_changes_between_members_as_percent_of_their_mean_size": 5.4}, "PBEsol against HSE06": {"on_each_member's_sign": {"agree": 5, "disagree": 0}, "on_each_pair's_order": {"agree": 9, "disagree": 0, "too_close_to_tell": 1}, "mean_difference": -0.018, "mean_absolute_difference_as_percent_of_the_mean_size": 6.3, "mean_absolute_difference_in_changes_between_members_as_percent_of_their_mean_size": 16.1}}}, {"quantity": "the shift of the electron barrier at the nearer interface, in eV", "methods_and_checks": ["Plane-wave PAW DFT, with waves that fade out about a cutoff of 510 eV and end at 561, a shifted 2×2×1 k-mesh and 0.2 eV of Gaussian smearing, extrapolated to none. The meta-GGA r²SCAN relaxed all the atoms, and so did the screened hybrid HSE06 for a defect that was put over 3.5 Å into the oxide. The other values, with the meta-GGA LAK's and the GGA PBEsol's, are single points on r²SCAN's structures. Each functional's last run had a search for lower electronic states, and a free spin unless a note says otherwise. A hybrid gives the oxide the widest gap of these, and is the least suited to the metal. Against 10 measured barriers for electrons, in stacks with stoichiometric interfaces, HSE06 was 1.34 eV off on average (42% of their size), mostly too low. That failed our check, as it did no better between like cases than predicting no change. Against 8 measured barriers for electrons, in stacks with oxidised interfaces, HSE06 was 0.80 eV off on average (25% of their size), mostly too low. That failed our check, as it did no better between like cases than predicting no change. A defect's shift of the barrier had the measured sign in 9 of 9 cases in HSE06, as a median over sites, though 7 of those medians were under 0.1 eV. No formation energy or size of a shift was checked. The cell is neutral, so any charge on the defect comes from the electrodes, whose Fermi level sets it. Every value is for this cell's 6.3 × 10¹³ defects per cm², with no correction to a lone defect. Inside the oxide that density favours smaller charges, lowers a positive defect's levels and raises a negative one's. No value has vibrations or temperature. The oxide's first layer at interface 1 is polarised the other way, which makes a head-to-head wall about 5 Å in, with an extra O atom. The Zr atoms at the head-to-head wall can trap electrons, which then count in the charge state of a defect beside them. The site lies 1.3 Å from the electrode's outer plane at interface 2, where O351 had three Ti and one Zr."], "members": [{"member": "C", "note": "In LAK, r²SCAN and PBEsol the oxide's inner atoms hold a little charge at the Fermi level, in the tails of the electrode's states or in states of their own. The clean oxide has filled states of its own in its gap, 1.1 eV under the Fermi level in r²SCAN. With a free spin HSE06 makes a false magnet of this electrode (0.19 μB on its average atom), so its values here have no spin.", "HSE06": 0.13, "LAK": 0.12, "r²SCAN": 0.11, "PBEsol": 0.1}, {"member": "Cl", "note": "In LAK, r²SCAN and PBEsol the oxide's inner atoms hold a little charge at the Fermi level, in the tails of the electrode's states or in states of their own. The clean oxide has filled states of its own in its gap, 1.1 eV under the Fermi level in r²SCAN. With a free spin HSE06 makes a false magnet of this electrode (0.19 μB on its average atom), so its values here have no spin.", "HSE06": -0.12, "LAK": -0.1, "r²SCAN": -0.1, "PBEsol": -0.08}, {"member": "F", "note": "In LAK, r²SCAN and PBEsol the oxide's inner atoms hold a little charge at the Fermi level, in the tails of the electrode's states or in states of their own. The clean oxide has filled states of its own in its gap, 1.1 eV under the Fermi level in r²SCAN. With a free spin HSE06 makes a false magnet of this electrode (0.19 μB on its average atom), so its values here have no spin.", "HSE06": -0.07, "LAK": -0.06, "r²SCAN": -0.06, "PBEsol": -0.05}, {"member": "H", "note": "The barrier's shift is this form's, and not the defect's in general. In r²SCAN another form is as low, within 0.01 eV, and at this cell's density shifts it by +0.08 eV instead of −0.03. In LAK, r²SCAN and PBEsol the oxide's inner atoms hold a little charge at the Fermi level, in the tails of the electrode's states or in states of their own. The clean oxide has filled states of its own in its gap, 1.1 eV under the Fermi level in r²SCAN. With a free spin HSE06 makes a false magnet of this electrode (0.19 μB on its average atom), so its values here have no spin.", "HSE06": -0.03, "LAK": -0.03, "r²SCAN": -0.03, "PBEsol": -0.02}, {"member": "N", "note": "In LAK, r²SCAN and PBEsol the oxide's inner atoms hold a little charge at the Fermi level, in the tails of the electrode's states or in states of their own. The clean oxide has filled states of its own in its gap, 1.1 eV under the Fermi level in r²SCAN. With a free spin HSE06 makes a false magnet of this electrode (0.19 μB on its average atom), so its values here have no spin.", "HSE06": 0.08, "LAK": 0.07, "r²SCAN": 0.07, "PBEsol": 0.06}], "agreement": {"margin": 0.02, "all methods": {"on_each_member's_sign": {"agree": 4, "disagree": 0, "too_close_to_tell": 1}, "on_each_pair's_order": {"agree": 10, "disagree": 0}}, "LAK against HSE06": {"on_each_member's_sign": {"agree": 5, "disagree": 0}, "on_each_pair's_order": {"agree": 10, "disagree": 0}, "mean_difference": 0.002, "mean_absolute_difference_as_percent_of_the_mean_size": 11.6, "mean_absolute_difference_in_changes_between_members_as_percent_of_their_mean_size": 12.3}, "r²SCAN against HSE06": {"on_each_member's_sign": {"agree": 5, "disagree": 0}, "on_each_pair's_order": {"agree": 10, "disagree": 0}, "mean_difference": 0.0, "mean_absolute_difference_as_percent_of_the_mean_size": 14.0, "mean_absolute_difference_in_changes_between_members_as_percent_of_their_mean_size": 15.4}, "PBEsol against HSE06": {"on_each_member's_sign": {"agree": 4, "disagree": 0, "too_close_to_tell": 1}, "on_each_pair's_order": {"agree": 10, "disagree": 0}, "mean_difference": 0.004, "mean_absolute_difference_as_percent_of_the_mean_size": 27.9, "mean_absolute_difference_in_changes_between_members_as_percent_of_their_mean_size": 27.7}}}]}